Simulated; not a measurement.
{"formula": "ScFe2SiC", "space_group": "Cmcm", "property": "relaxed structure and formation energy", "method": {"name": "r²SCAN", "program": "dft", "known_error": "On magnetic metals in our tests, it missed measured formation enthalpies by 0.08 eV per atom and volumes by 2% on average. Its competing phases and elements may have used any of our builds. Put on one zero, their energies agreed within 0.13 meV per atom in nine of ten, but about one magnetic run in fifty ended in another state."}, "notes": ["A learned potential took the relaxation's first steps, and DFT finished it. No distortion of lower symmetry was looked for, except any that an order of spins or orbitals brings, so the crystal may be unstable against one.", "The hull is built from a list of measured and predicted phases of these elements, in the same method. Most of those were relaxed by a learned potential and then loosely by DFT, which in a few left the potential's cell as it was.", "In our tests the cohesive energies of 22 transition metals missed by 0.4 eV per atom on average, and a compound carries its elements' errors in proportion.", "The states at the Fermi level are averaged over about 0.1 eV.", "Our list of phases has no other structure of this formula, so none was compared.", "r²SCAN puts the magnetic metals Cr, Fe and Co too low in energy beside many of their compounds, so one that has been made can seem unstable, most of all where that element is among its competing phases. In our tests, the formation energies of CoSb, Co₂P, Zr₂Co, HfCo₂, FeGe, FeSi and Cr₃Si lay about 0.1 to 0.2 eV per atom above measured ones, but those of Pt's alloys with Cr or Fe (CrPt₃, FePt, FePt₃ and Fe₃Pt) lay about as far below.", "r²SCAN can give a metal moments that are too large, or that the real one lacks, and can choose the wrong order."], "values": {"formation_energy_eV_per_atom": -0.42, "energy_above_hull_meV_per_atom": 6, "cohesive_energy_eV_per_atom": 5.55, "band_gap_eV": 0.0, "states_at_fermi_level_per_eV_per_atom": 0.36, "unenhanced_sommerfeld_coefficient_mJ_per_K2_per_mol_of_atoms": 0.84, "density_g_per_cm3": 5.27, "volume_Å3_per_atom": 12.41, "magnetic_order": "antiferromagnetic", "kind_of_order_is_decided_in_this_method": true, "net_moment_μB_per_formula_unit": 0.0, "dimensions_of_bonding": 3, "is_polar": false, "nearest_neighbours_Å": {"Fe–C": 1.78, "Fe–Si": 2.31, "Sc–C": 2.45}, "neighbours": {"Sc": "4 C at 2.45 Å, 3 Si (1 at 2.92 and 2 at 2.94 Å), 8 Fe (4 at 3.01 and 4 at 3.04 Å) and 4 Sc (2 at 3.38 and 2 at 3.53 Å) [2 more Fe at 3.47 Å]", "Fe": "1 C at 1.78 Å, 3 Si (2 at 2.31 and 1 at 2.33 Å), 3 Fe (2 at 2.60 and 1 at 2.72 Å) and 4 Sc (2 at 3.01 and 2 at 3.04 Å)", "Si": "6 Fe (4 at 2.31 and 2 at 2.33 Å) and 3 Sc (1 at 2.92 and 2 at 2.94 Å)", "C": "2 Fe at 1.78 Å (180° apart) and 4 Sc at 2.45 Å [CFe₂Sc₄ octahedron]"}, "shortest_distances_of_other_pairs_Å": {"Si–Si": 3.38}, "lowest_mixture_of_other_formulas": [{"formula": "Sc3FeC4", "space_group": "Immm", "share_of_atoms": 0.369, "formation_energy_eV_per_atom": -0.499, "structure_is_from": "the Materials Project"}, {"formula": "Fe3Si", "space_group": "Pm-3n", "share_of_atoms": 0.308, "formation_energy_eV_per_atom": -0.217, "structure_is_from": "our own calculations"}, {"formula": "ScFe2Si2", "space_group": "Pbcm", "share_of_atoms": 0.308, "formation_energy_eV_per_atom": -0.567, "structure_is_from": "the Materials Project"}, {"formula": "C", "share_of_atoms": 0.015}], "energy_above_that_mixture_meV_per_atom": 6}, "structure": {"cell": {"a": 3.384, "b": 10.633, "c": 6.897}, "sites": [["Sc", "4c", 0, 0.464, 0.25], ["Fe", "8f", 0, 0.1635, 0.0526], ["Si", "4c", 0, 0.7382, 0.25], ["C", "4a", 0, 0, 0]], "relaxed_in": "r²SCAN", "before_relaxation": {"source": "a calculated one, made by putting other elements into a structure from the Materials Project or the Crystallography Open Database and relaxing it with the learned potential PET-OMat", "space_group": "Cmcm", "cell": {"a": 3.578, "b": 10.255, "c": 6.632}, "sites": [["Sc", "4c", 0, 0.4529, 0.25], ["Fe", "8f", 0, 0.1655, 0.0593], ["Si", "4c", 0, 0.732, 0.25], ["C", "4a", 0, 0, 0]]}}, "notes_on_the_results": {"notes": ["Through its 4 C, Sc shares edges with 4 Sc, and corners with 4 Sc (Sc–C–Sc 180°). That count leaves out Fe and Si.", "The formation energy is relative to hcp Sc (ferromagnetic in r²SCAN, unlike the real metal; the moments lower that metal by about 40 meV per Sc atom), ferromagnetic bcc Fe, diamond Si and graphite.", "The Fe₃Si in the mixture lies 15 meV per atom below a measured form, which is in space group Fm-3m (COD 9015475)."]}, "run_times": {"relaxation_and_ground_state": ["The learned potential PET-OMat, first guess at the structure, which DFT may not use (10 atoms): 14 s on 4 vCPUs (AMD EPYC).", "r²SCAN single point, 2 runs (10 atoms, spin-polarised): 6 s (80 k-points) and 34 s (750 k-points) on 4 vCPUs (AMD EPYC).", "r²SCAN relaxation (10 atoms, 324 k-points, spin-polarised, 10 steps): 22 s on 16 vCPUs (AMD EPYC).", "r²SCAN single point, 9 runs (10 atoms): from 10 s (288 k-points, light settings) to 25 s (288 k-points, spin-polarised, light settings) on 4 vCPUs (AMD EPYC), summing to 2.9 min.", "r²SCAN single point, 14 runs (spin-polarised): from 8 s (10 atoms, 240 k-points, light settings) to 19 s (20 atoms, 144 k-points, light settings) on 16 vCPUs, summing to 3.3 min.", "r²SCAN relaxation, 6 runs (spin-polarised): from 16 s (20 atoms, 160 k-points, 2 steps) to 39 s (20 atoms, 160 k-points, 10 steps) on 16 vCPUs (AMD EPYC), summing to 2.5 min.", "r²SCAN single point with band energies (20 atoms, 384 k-points, bands at 187 k-points, spin-polarised): 33 s on 16 vCPUs (AMD EPYC).", "Together these used 2.0 vCPU-hours."]}}